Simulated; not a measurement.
{"formula": "KCu3S2", "space_group": "C2/m", "property": "relaxed structure and ground state", "method": {"name": "vdW-DF2", "program": "VASP 6.6.1", "in_general": "The crystal is relaxed with density functional theory in VASP, a plane-wave PAW code, using vdW-DF2, a nonlocal van der Waals functional, with spin. DFT starts from a learned potential's guess (PET-MAD or PET-OMat) where that lies near the starting structure, and from the starting structure too where the guess goes far. A few collinear magnetic orders are tried wherever a moment survives, and the relaxation keeps the starting symmetry unless such an order lowers it. All this is at 0 K, for perfectly ordered crystals, without zero-point energy, spin–orbit coupling or a Hubbard U. VASP gives the energies, forces and stresses, and our own optimiser moves the atoms and the cell, with the stress corrected for the finite cutoff."}, "structure": {"cell": {"a": 15.452, "b": 4.059, "c": 9.327, "beta": 121.14}, "sites": [["K", "4i", 0.1334, 0, 0.0335], ["Cu", "4i", 0.0945, 0, 0.4079], ["Cu", "4i", 0.2928, 0, 0.6297], ["Cu", "4i", 0.4107, 0, 0.3176], ["S", "4i", 0.1749, 0, 0.7077], ["S", "4i", 0.4645, 0, 0.7565]], "relaxed_in": "vdW-DF2", "starting_structure": "a measured one from the Crystallography Open Database", "before_relaxation": {"space_group": "C2/m", "cell": {"a": 14.773, "b": 3.946, "c": 8.182, "beta": 113.5}, "sites": [["K", "4i", 0.1346, 0, 0.0433], ["Cu", "4i", 0.0606, 0, 0.4021], ["Cu", "4i", 0.3116, 0, 0.5735], ["Cu", "4i", 0.4036, 0, 0.3564], ["S", "4i", 0.1953, 0, 0.6847], ["S", "4i", 0.4796, 0, 0.7605]]}}, "values": {"volume_Å3_per_atom": 20.86, "density_g_per_cm3": 3.9, "formation_energy_eV_per_atom": -0.575, "band_gap_eV": 0.14, "least_direct_gap_eV": 0.29, "magnetic_order": "none"}, "measured": ["Measured at an unlisted temperature: a = 14.773 Å, b = 3.946 Å, c = 8.182 Å and β = 113.50° (Zeitschrift für Naturforschung B 32, 11, 1977; COD 7221193). The relaxed volume is 14.5% larger. In the measured cell, the relaxed fractional coordinates put every atom within 0.63 Å of its measured place."], "notes_on_the_results": {"notes": ["Relaxed KCu₃S₂: space group C2/m, 12 atoms in the primitive cell, 20.86 Å³ per atom, 3.90 g/cm³", "Neighbours: K has 7 S at 3.26 to 3.65 Å and 7 Cu at 3.40 to 3.84 Å. Cu1 has 3 S (1 at 2.40 and 2 at 2.42 Å) and 3 Cu (1 at 2.67 and 2 at 2.81 Å). Cu2 has 2 S at 2.28 Å (138° apart) and 5 Cu (1 at 2.67, 2 at 2.81 and 2 at 2.90 Å). Cu3 has 3 S (1 at 2.36 and 2 at 2.37 Å) [CuS₃, with angles of 118°]. S1 has 4 Cu (1 at 2.28, 2 at 2.37 and 1 at 2.40 Å) and 3 K (2 at 3.36 and 1 at 3.41 Å). S2 has 4 Cu (1 at 2.28, 1 at 2.36 and 2 at 2.42 Å) and 4 K (2 at 3.26 and 2 at 3.65 Å). The shortest K–K distance is 3.84 Å.", "DFT ends in this structure from a learned potential's guess, which lay near the starting structure.", "Formation energy: −0.575 eV per atom, from bcc K (space group Im-3m), fcc Cu (space group Fm-3m) and orthorhombic S₈ (space group Fddd).", "Magnetism: no moments survive from a start with parallel spins.", "Band gap (vdW-DF2): 0.14 eV, indirect, from the zone-boundary point k = (1, 0, −0.5) to Γ. The least direct gap is 0.29 eV, at Γ. Here k is in the reciprocal axes of the conventional cell."]}, "run_times": {"this_calculation": ["VASP, vdW-DF2 single point, 2 runs (12 atoms): 59 s (24 k-points, spin-polarised, light settings) and 2.5 min (96 k-points) on 16 vCPUs.", "The learned potential PET-OMat, finite-difference Hessian to precondition DFT's relaxation, 2 runs (12 atoms): 10 s each on 4 vCPUs (Intel Xeon).", "VASP, vdW-DF2 relaxation, 2 runs (12 atoms, 48 k-points): 3.4 min (3 steps) and 12 min (12 steps) on 16 vCPUs.", "VASP, vdW-DF2 single point with band energies (12 atoms, 96 k-points, bands at 166 k-points): 3.0 min on 16 vCPUs (AMD EPYC).", "Together these used 5.9 vCPU-hours."]}}